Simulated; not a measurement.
{"formula": "BaRu(AsO4)2", "space_group": "P-3", "property": "magnetic ground state among collinear orders", "method": {"name": "r²SCAN", "program": "dft", "known_error": "On insulators without a U in our tests, it told rightly whether a magnet has a net moment or is an antiferromagnet in 124 of 135, missed measured ordered moments by 0.4 μB on average, and gave an order to 9 of 22 that really have none. Its competing phases and elements may have used any of our builds. Put on one zero, their energies agreed within 0.13 meV per atom in nine of ten, but about one magnetic run in fifty ended in another state."}, "notes": ["The moments are spins alone, and a site's is that within a sphere whose radius is about 0.4 of its atom's shortest bond. That holds only a third to three quarters of a 4d or 5d ion's spin.", "A label such as O2 counts that element's sites, in the structure's order."], "caution": "Some of these results are doubtful; see the notes after them.", "values": {"magnetic_order": "ferromagnetic", "kind_of_order_is_decided_in_this_method": false, "net_moment_μB_per_formula_unit": 2.0, "magnetisation_T": 0.14, "site_moments_μB": {"Ru": 1.16, "O2": 0.05}, "list_of_orders_from_another_structure_or_filling": [{"order": "spins opposed in none of the Ru–Ru pairs at 4.99 Å and all at 7.87 Å", "energy_meV_per_magnetic_atom": -0.2}, {"order": "parallel spins", "energy_meV_per_magnetic_atom": 0}, {"order": "spins opposed in 2/3 of the Ru–Ru pairs at 4.99 Å and none at 7.87 Å", "energy_meV_per_magnetic_atom": 2.0}]}, "structure": {"cell": {"a": 4.989, "c": 7.867}, "sites": [["Ba", "1a", 0, 0, 0], ["Ru", "1b", 0, 0, 0.5], ["As", "2d", "1/3", "2/3", 0.2837], ["O", "2d", "1/3", "2/3", 0.0723], ["O", "6g", 0.0235, 0.3233, 0.3455]], "relaxed_in": "r²SCAN", "starting_structure": "a calculated one from the Alexandria database"}, "ground_state": {"method": "r²SCAN", "program": "dft", "energy_above_hull_meV_per_atom": 58}, "notes_on_the_results": {"notes": ["By their coarse meshes of k-points, the list's energies can be several meV off.", "The runs in the list of orders had another structure, spin state or filling of the orbitals than the ground state, so their energies don't measure the coupling of its spins.", "The magnetic order is undecided, since the lowest states are too close to rank with confidence. One of them has opposed spins and no net moment, and the values are for another.", "No state is clearly lower than this one, of those found from 12 collinear starts. The list's distances and energies, per Ru, are from rougher runs with fewer k-points, on one structure close to the final one. With the two compared states relaxed and with the full k-points, the best other state lies 0.2 meV per Ru lower. That is so slight that parallel spins are shown by convention. In the rougher runs, an opposed order at +2.0 meV per Ru has a gap in r²SCAN that is 0.22 eV wider than parallel spins'.", "Parallel spins gain 64 meV per Ru on leaving the crystal's symmetry, under which the electrons share a degenerate level's orbitals equally. That comes from filling some of those orbitals rather than others, together with the distortion, and mostly from the filling if the atoms hardly move.", "A distortion to a lower symmetry strains the crystal by up to 0.2% and shifts atoms by up to 0.06 Å, which is averaged out in the structure that is given.", "Without a U, the gap in r²SCAN of a compound with moments on an open d shell can be several times too narrow.", "The ground state leaves out spin–orbit coupling, which is strong on Ru, and can change or remove the moments, and with them the order and any gap."]}}